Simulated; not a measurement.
{"step": "SiH2I2* → SiH2I* + I*", "face": "NiSi₂(111)", "about": "Part of a network of reactions for the thermal atomic layer deposition of NiSi2 on itself. The slab was cut from the crystal at rev-vdW-DF2's lattice (a = 5.437 Å), and is 10.9 Å thick, with its lowest 50% of atoms held and Si outermost. In rev-vdW-DF2 it had the lowest surface energy of 18 endings of 9 low-index faces that aren't polar, each in its smallest cell, at chemical potentials midway between those of the film's equilibria with its two neighbouring solids. In rev-vdW-DF2's tests of this slab with Cl, CO and an adatom, a finer k-mesh than the energies' moved an energy of adsorption by up to 0.02 eV (2.5%), a wider cell (where the site was the same) by 0.009 eV (1.1%), and more held layers by 0.01 eV (1.2%), where the percentages are of those energies' mean size.", "method": "Plane-wave PAW DFT in our DFT code. rev-vdW-DF2 made the structures and vibrations, from starts that learned potentials proposed, and r²SCAN+rVV10, optB88-vdW and RPBE are single points on those structures. optB88-vdW is close kin to rev-vdW-DF2, so their agreement shows little, and RPBE has no dispersion, so it binds large fragments too weakly. A star marks what is adsorbed. Each fragment is alone in its cell on a clean face, where a film that grows is crowded and rough. Energies are electronic, with no zero-point energy unless they say so. The slab is Ni36Si72, with its lowest 54 atoms held, in a cell of 1.15 nm² by 30 Å, with a dipole correction. Its k-mesh is 2×2 shifted for structures and 3×3 shifted for energies, which are extrapolated from a Gaussian smearing of 0.2 eV. Each energy had a search for lower electronic states. rev-vdW-DF2's also tested for a magnet, and the other methods have spin only where it found one. Wavenumbers are with the slab held still, so by the reduced mass the stretch of a bond to one of its atoms is too low, by up to about half where that atom is much the lighter. Reactants and products are each at their lowest found, and apart, from runs that aren't among those timed here. For a metal complex that any cycle doses, a whole silane, H2, O2, O3 and N2O, that is only among the forms in which it lands from the gas. Free molecules and solids were relaxed in rev-vdW-DF2 too, in cells and meshes of their own, and each method has one cutoff for them and the slab. Atoms count as bonded within 1.22 times the sum of their covalent radii plus 0.1 Å, and hollows of different stacking aren't told apart.", "search": "The learned potential PET-MAD began 18 scans and 40 guesses with the bonds half made, and refined the lowest, which it also tried at 24 other places. Another learned potential climbed from 32 copies of the lowest tops. DFT tried 3 of the lowest paths, and a lower one may exist. Moves between sites and conformers are taken to be faster than the step. One calculator jumped between all these structures, which is the likely cause of any warning on its trajectory's energy.", "known_errors": ["Against 15 barriers of small molecules on Ru, Rh, Ir and NiAl, derived from measurements (three are those of functionals that match molecular beams, one of them RPBE), the mean absolute error was 0.41 eV (46% of the mean size) in rev-vdW-DF2, 0.50 (55%) in r²SCAN+rVV10, 0.35 (39%) in optB88-vdW and 0.16 (18%) in RPBE. On average rev-vdW-DF2 put the 7 from the gas 0.56 eV (77%) too low, the 5 splittings on the surface 0.29 eV (31%) too low and the 3 recombinations 0.28 eV (22%) too high. In rev-vdW-DF2, 29 differences between them of over 0.2 eV (0.87 on average) were 58% off, and 86% had the right sign. So rev-vdW-DF2 missed our pass mark (0.2 eV and 25%, with differences under 50% off and 85% right in sign). RPBE met it. Trends between faces are barely tested. No measured case had a halogen, a precursor or a large ligand, or was on Mo or a silicide.", "A random 162 steps were searched again on PET-MAD alone, about three times as hard and from another seed. In rev-vdW-DF2 its top was over 0.1 eV lower (about 14% of a typical barrier) in 24, and that much higher in 11. Only 10 of the lower ones were converged saddles that lead to the products, and those were at most 0.5 eV lower.", "As a test of the program alone, VASP made r²SCAN+rVV10 single points on the same structures for 1099 steps of smaller fragments without spin. Its barriers differed from our DFT code's by a mean 0.004 eV (0.6% of their mean size), and by at most 0.03."], "outcome": "The top is a saddle that was converged on DFT's forces, with a negative curvature along its mode. DFT relaxations from its two sides gave the structures before and after it. Those could stop at 0.05 eV/Å, so either may be a shelf and no true minimum.", "top_above_the_reactants_eV": {"rev-vdW-DF2": 0.24, "r²SCAN+rVV10": 0.31, "optB88-vdW": 0.26, "RPBE": 0.41, "range": "0.17 eV, 56% of their mean size (0.07 eV without RPBE)"}, "top_above_the_free_molecule_eV": {"rev-vdW-DF2": -0.3, "r²SCAN+rVV10": -0.24, "optB88-vdW": -0.39, "RPBE": 0.67, "range": "1.06 eV, 265% of their mean size (0.15 eV without RPBE)", "signs": "differ, but only by RPBE's"}, "reaction_energy_eV": {"rev-vdW-DF2": -1.08, "r²SCAN+rVV10": -1.23, "optB88-vdW": -1.07, "RPBE": -0.99, "range": "0.24 eV, 22% of their mean size (0.16 eV without RPBE)", "signs": "agree"}, "rates": {"about": "By transition-state theory, at kT/h over the highest in free energy of the top and the two sides, with no tunnelling, diffusion or count of equivalent paths. Where two fragments meet, a constant is per site, and is to be multiplied by both coverages. The adsorbate's atoms vibrate harmonically on a rigid slab, with imaginary modes and those under 50 cm⁻¹ raised to that, which understates the entropy of what is loosely bound.", "°C": [200, 300, 400], "forward": {"rev-vdW-DF2_zero_point_change_to_the_top_eV": -0.03, "rev-vdW-DF2_prefactor_over_the_top_at_300_°C_per_s": "2.8e+12", "log10_rate_constant_per_s": {"rev-vdW-DF2": [10.3, 10.7, 10.9], "r²SCAN+rVV10": [9.5, 10.0, 10.4], "optB88-vdW": [10.0, 10.4, 10.8], "RPBE": [8.4, 9.1, 9.6], "range": [1.9, 1.6, 1.3], "range_without_RPBE": [0.8, 0.7, 0.5]}}, "backward": {"rev-vdW-DF2_zero_point_change_to_the_top_eV": -0.02, "rev-vdW-DF2_prefactor_over_the_top_at_300_°C_per_s": "3.4e+12", "log10_rate_constant_per_s": {"rev-vdW-DF2": [-1.3, 1.1, 2.8], "r²SCAN+rVV10": [-3.7, -0.9, 1.1], "optB88-vdW": [-1.4, 1.0, 2.7], "RPBE": [-2.2, 0.4, 2.2], "range": [2.4, 2.0, 1.7], "range_without_RPBE": [2.4, 2.0, 1.7]}}, "from_the_gas": {"about": "Of an ideal gas that is trapped at every collision, and then either leaves or takes this step, on 15 sites a nm².", "collisions_per_site_and_s_at_10_Pa": [4800.0, 4400.0, 4000.0], "log10_chance_per_collision": {"rev-vdW-DF2": [-1.4, -1.8, -2.1], "r²SCAN+rVV10": [-2.1, -2.4, -2.6], "optB88-vdW": [-0.7, -1.1, -1.5], "RPBE": [-11.7, -10.3, -9.3], "range": [11.0, 9.2, 7.8], "range_without_RPBE": [1.4, 1.3, 1.1]}}}, "in_rev-vdW-DF2": {"apart": {"SiH2I2*": "no bond to the slab", "I*": "I to 1 Si", "SiH2I*": "Si to 1 Si"}, "along_the_path": {"before": {"eV_against_the_top_on_the_structures_mesh": -0.25, "parting_I1–Si2_Å": 2.46, "bonded": "no bond to the slab"}, "top": {"eV_against_the_top_on_the_structures_mesh": 0.0, "parting_I1–Si2_Å": 2.54, "bonded": "Si to 1 Si"}, "after": {"eV_against_the_top_on_the_structures_mesh": -1.28, "parting_I1–Si2_Å": 4.14, "bonded": "I to 1 Si; Si to 1 Si"}}, "at_the_top": {"bonds_to_the_slab_Å": {"Si2–Si(s)": [2.78]}, "own_bonds_Å": {"I1–Si2": 2.54, "Si2–H3": 1.5, "Si2–H4": 1.51, "Si2–I5": 2.54}, "bader_charge_e": -0.12, "bader_charges_e": {"I1": -0.43, "Si2": 1.97, "H3": -0.63, "H4": -0.61, "I5": -0.43}, "work_function_eV": {"clean": 4.74, "with_it": 4.97}, "largest_move_of_a_slab_atom_Å": 0.09, "wavenumbers_cm-1": "100i 16 21 26 52 64 69 255 270 473 474 762 934 1972 2110", "structure_Å": "I1 0.00 0.00 2.96; Si2 -2.22 1.22 2.78; H3 -2.61 0.99 4.20; H4 -3.34 0.58 2.00; I5 -2.15 3.75 2.98; Si(s) -1.61 1.58 0.09"}}, "notes": ["SiH2I2* is taken as it lands from the gas, with no full bond from its Si to the slab. A form with one may be much lower, and may be the one in which it lands on another face.", "In RPBE the reactant lies above the free molecule at this structure, so that method's rates here mean little."], "run_times": ["a search for a fragment's poses with the learned potential PET-MAD (113 atoms): 579 s on 16 vCPUs (AMD EPYC).", "a search for a step's saddles with the learned potential PET-MAD (113 atoms): 2,275 s on 16 vCPUs (Intel Xeon).", "rev-vdW-DF2 search for a saddle and its ends in our DFT code, with the learned potential PET-MAD choosing the steps, 2 runs (113 atoms): 563 to 945 s each on 16 vCPUs (AMD EPYC, Intel Xeon).", "rev-vdW-DF2 relaxation of a slab in our DFT code (108 atoms): 33 s on 16 vCPUs (AMD EPYC).", "rev-vdW-DF2 single point on a slab in our DFT code, with a search for lower electronic states, 3 runs (108 to 113 atoms): 26 to 1,135 s each on 16 vCPUs (AMD EPYC, Intel Xeon).", "r²SCAN+rVV10 single point on a slab in our DFT code, with a search for lower electronic states, 2 runs (108 to 113 atoms): 154 to 209 s each on 16 vCPUs (AMD EPYC).", "optB88-vdW single point on a slab in our DFT code, with a search for lower electronic states, 2 runs (108 to 113 atoms): 47 to 69 s each on 16 vCPUs (AMD EPYC).", "RPBE single point on a slab in our DFT code, with a search for lower electronic states, 2 runs (108 to 113 atoms): 34 to 60 s each on 16 vCPUs (AMD EPYC).", "searches for saddles and their ends with a learned potential, and not DFT (113 atoms): 27 s on one shared H100.", "rev-vdW-DF2 force constants of an adsorbate by finite differences in our DFT code (113 atoms): 429 s on 16 vCPUs (AMD EPYC)."]}